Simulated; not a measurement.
{"formula": "RbK5Br6", "space_group": "C2/m", "property": "Bader charges", "method": {"name": "r²SCAN+rVV10, with Bader's analysis of the density", "program": "our DFT code", "known_error": "In our tests on over 100 crystals, our DFT code's and VASP's mean charges of an element differed by 0.01 e in the median, and by about 0.3 e at most, in perchlorates, where our DFT code's match a calculation with all the electrons."}, "notes": ["A Bader charge is not an oxidation state: in a salt it's usually smaller, and in an alloy it also counts how the atoms share the space.", "Our own script averages the atoms' charges, and gives any maximum of the density on a bond between two like atoms of a non-metal or metalloid to those atoms.", "The remaining notes are on the crystal's structure and ground state.", "The gap of a halide in r²SCAN+rVV10 is typically 25 to 35% too narrow, by our tests."], "values": {"mean_charges_e": {"Rb": 0.83, "K": 0.84, "Br": -0.84}, "mean_basin_volumes_Å3": {"Rb": 28.6, "K": 22.1, "Br": 48.3}}, "structure": {"cell": {"a": 8.077, "b": 13.987, "c": 8.074, "beta": 109.49}, "sites": [["Rb", "2a", 0, 0, 0], ["K", "2d", 0, 0.5, 0.5], ["K", "4g", 0, 0.3329, 0], ["K", "4h", 0, 0.1649, 0.5], ["Br", "4i", 0.2563, 0, 0.746], ["Br", "8j", 0.2446, 0.3296, 0.7456]], "relaxed_in": "r²SCAN+rVV10", "starting_structure": "a calculated one from the Alexandria database"}, "ground_state": {"method": "r²SCAN+rVV10", "program": "our DFT code", "energy_above_hull_meV_per_atom": 3, "magnetic_order": "none"}, "run_times": {"this_property": ["Our DFT code, r²SCAN+rVV10 single point with Bader charges (12 atoms, 96 k-points): 8 s on 16 vCPUs (AMD EPYC)."]}}